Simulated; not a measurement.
{"formula": "ScZrCu2", "space_group": "P4/mmm", "property": "electric field gradients and quadrupole couplings", "method": {"name": "r²SCAN", "program": "dft", "known_error": "In our tests on 74 crystals, none a known magnet or with a U, 83 quadrupole couplings lay typically 10% from the measured ones, but small ones can be far off, and in four salts with nearly degenerate d orbitals Fe's Mössbauer splittings were mostly 1.6 to 3 times too large."}, "notes": ["The gradients are for atoms at rest. Vzz is the tensor's principal value of largest size. A coupling is the size of eQVzz/h, for the isotope's tabulated quadrupole moment Q (Stone, IAEA, INDC(NDS)-0833, 2021).", "The gradients are those of the magnetic state, whose order, uneven filling of the orbitals or slight distortion can give a site a gradient or an asymmetry that the structure's symmetry forbids. Where it makes a site's atoms differ, the largest is given. An NQR line leaves out the hyperfine field of that order, which would split it.", "The remaining notes are on the crystal's structure and ground state.", "r²SCAN can give a metal moments that are too large, or that the real one lacks, and can choose the wrong order."], "caution": "Some of these results are doubtful; see the notes after them.", "structure": {"cell": {"a": 3.237, "c": 6.54}, "sites": [["Sc", "1a", 0, 0, 0], ["Zr", "1b", 0, 0, 0.5], ["Cu", "2h", 0.5, 0.5, 0.2461]], "relaxed_in": "r²SCAN", "starting_structure": "a calculated one from the Alexandria database"}, "values": {"sites": {"Sc": {"Vzz_1e21_V_per_m2": -1.03, "asymmetry": 0.0, "isotope": "45Sc", "quadrupole_coupling_size_MHz": 5.45, "highest_NQR_line_MHz": 1.17}, "Zr": {"Vzz_1e21_V_per_m2": 2.43, "asymmetry": 0.0, "isotope": "91Zr", "quadrupole_coupling_size_MHz": 10.3, "highest_NQR_line_MHz": 3.1}, "Cu": {"Vzz_1e21_V_per_m2": 0.58, "asymmetry": 0.0, "Vzz_axis": "along c", "isotope": "63Cu", "quadrupole_coupling_size_MHz": 3.08, "highest_NQR_line_MHz": 1.54}}}, "ground_state": {"method": "r²SCAN", "program": "dft", "energy_above_hull_meV_per_atom": 36, "magnetic_order": "antiferromagnetic"}, "notes_on_the_results": {"notes": ["By Löwdin's projections, Cu's d orbitals hold 9.67 electrons, and dxy + dx²−y² − (dxz + dyz)/2 − dz² is +0.01, with z along the axis of Vzz. These counts move charge from anions to cations, so they compare only between sites with like neighbours, and to about 0.03 electron. A positive imbalance makes Vzz more positive, but uneven p orbitals, which aren't counted, often outweigh it.", "At Sc and Zr, a coarser mesh of k-points may change the gradient by up to a quarter, or by 0.04 × 10²¹ V/m² where it is small.", "The remaining notes are on the crystal's structure and ground state.", "The crystal's relaxation began in space group Pmmm with 4 atoms in the primitive cell, and ended within 0.03 Å of the higher symmetry of space group P4/mmm."]}, "run_times": {"this_property": ["r²SCAN single point with electric field gradients, 2 runs (8 atoms, spin-polarised): 26 s (1,350 k-points) and 44 s (2,888 k-points) on 16 vCPUs (AMD EPYC).", "r²SCAN single point (8 atoms, 1,536 k-points, spin-polarised): 32 s on 16 vCPUs (AMD EPYC).", "Together these used 27 vCPU-minutes."]}}